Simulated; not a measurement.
{"formula": "Sr2MgTeO6", "space_group": "C2/m", "property": "point defect", "of": {"defect": "Te vacancy"}, "method": {"name": "DD-RSH-CAM supercell at one k-point, with the atoms held where r²SCAN left them after a search in PBEsol, and corrected for its size", "program": "VASP 6.6.1, with our DFT code for the band gap and the permittivities, and pydefect 0.10.1 for the correction", "known_error": "This sort of defect wasn't checked systematically, but donors' levels deeper than 0.1 eV were 0.4 eV from measured ones on average, and anion vacancies' 0.2 eV."}, "notes": ["Charges from +4 to −6 were calculated, in a supercell of 60 atoms whose images lie 9.7 Å apart. There, at one mean-value k-point, away from Γ, VASP relaxed 94 defect structures with PBEsol, and then, with r²SCAN, the best at each charge that the defect held. A relaxation stops, often at its first step in the second functional, once it is predicted to gain under 4 meV more in the first or 8 meV in the second, and that gain is counted. One that runs out of steps may have up to 50 meV left. The size correction (after Kumagai and Oba) uses a static permittivity of 12.9 to 15.8 by axis.", "Only the nearest neighbours are listed, so longer bonds may be left out.", "The remaining notes are on the crystal's structure and ground state.", "The gap in r²SCAN is typically 20 to 30% too narrow, by our tests."], "caution": "Some of these results are doubtful; see the notes after them.", "values": {"host_band_gap_eV": 6.39, "stable_charges": null, "transition_levels": [{"charges": "+4/+3", "above_valence_band_eV": 0.51, "below_conduction_band_eV": 5.87}, {"charges": "+3/+2", "above_valence_band_eV": 1.63, "below_conduction_band_eV": 4.75}, {"charges": "+2/-2", "above_valence_band_eV": null, "below_conduction_band_eV": null}, {"charges": "-2/-6", "above_valence_band_eV": 4.4, "below_conduction_band_eV": 1.98}]}, "structure": {"cell": {"a": 9.694, "b": 5.596, "c": 5.63, "beta": 125.43}, "sites": [["Sr", "4i", 0.2499, 0, 0.7481], ["Mg", "2a", 0, 0, 0], ["Te", "2d", 0, 0.5, 0.5], ["O", "4i", 0.2594, 0, 0.2133], ["O", "8j", 0.024, 0.2584, 0.2842]], "relaxed_in": "r²SCAN", "starting_structure": "a calculated one from the Materials Project"}, "ground_state": {"method": "r²SCAN", "program": "our DFT code", "energy_above_hull_meV_per_atom": 0, "magnetic_order": "none"}, "notes_on_the_results": {"notes": ["VASP then ran DD-RSH-CAM on twelve of the defect's structures and on the perfect cell, with the atoms held. Those are the states that were stable in r²SCAN or might become so, and the hybrid hasn't tested any other charge. The valence-band top is the perfect cell's highest level, moved by r²SCAN's step from its k-point to the true top, and the gap of 6.4 eV is DD-RSH-CAM's by our DFT code. These values leave out spin–orbit coupling, which hardly changes the ground state's gap. DD-RSH-CAM's share of exact exchange falls from 100% at short range to 29% at long range, which is the inverse of the crystal's electronic permittivity, and is half way between at 0.3 Å.", "The study in r²SCAN has these doubts. The closed shell at a charge of 0 came out unstable beside a stable open one, from whose structure it wasn't started. So a lower form or spin of it may have been missed, and its energy and levels aren't settled. That charge may be the lowest in mid-gap, so the energy there isn't settled. With the Fermi level at the conduction-band bottom, Mg on Te's site and a distant vacancy of Mg together cost 5.0 eV less, so there this vacancy may turn into such a pair. By this method a hole also traps itself in the perfect crystal, by 0.46 eV, so no more than the rest of its depth binds it to the defect. The hybrid ran only on its structures, so a level beside a charge of 0 isn't settled here either.", "As the Fermi level rises through the gap, the defect's charge seems to go from +4 to +3, then +2, then −2, then −6. (+4/+3) lies 0.51 eV above the valence-band top and 5.87 eV below the conduction-band bottom. (+3/+2) lies 1.63 eV above the valence-band top and 4.75 eV below the conduction-band bottom. (+2/−2) isn't settled, and came out 3.49 eV above the valence-band top and 2.89 eV below the conduction-band bottom. It takes more than one electron at once (negative U), and there the charge +1 lies 0.31 eV higher, 0 lies 0.23 eV higher and −1 lies 0.15 eV higher. (−2/−6) lies 4.40 eV above the valence-band top and 1.98 eV below the conduction-band bottom. It takes more than one electron at once (negative U), and there the charge −3 lies 0.20 eV higher, −4 lies 0.57 eV higher and −5 lies 0.01 eV higher.", "Counting from the valence-band top, the study from r²SCAN's energies, in HSE06's gap of 4.6 eV, has (+4/+3) at 0.22 eV; (+3/+2) at 1.05 eV; (+2/−1) at 2.20 eV; (−1/−2) at 2.42 eV; (−2/−5) unsettled at 3.07 eV; (−5/−6) at 3.68 eV. That puts (+4/+3) 4.37 eV, (+3/+2) 3.54 eV, (+2/−1) 2.38 eV, (−1/−2) 2.17 eV and (−5/−6) 0.90 eV below HSE06's conduction-band bottom. That study's energy at a charge of −5 isn't plain r²SCAN's, whose self-interaction tends to spread a carrier. The trapped hole's energy is taken from its orbital, as calculated in the same structure without that carrier. Not all of that study's levels are settled.", "At a charge of −6, its 6 nearest O (at first 1.92 Å away) move about 0.25 Å outwards. At a charge of −2, one O atom nearby moves 1.5 Å, and then has 2 O at 1.47 Å. At a charge of +2, one O atom nearby moves 1.7 Å, and then has 2 O at 1.46 Å, while one other O atom moves 1.7 Å, and 6 atoms have between them formed 4 O–O bonds of 1.46 Å. At a charge of +3, with one unpaired electron and 57% of the atoms' spin on two O, one O atom nearby moves 1.9 Å, into the empty site, and then has 2 O at 1.42 Å, while one other O atom moves 1.9 Å, and 6 atoms have between them formed 4 O–O bonds of 1.41 Å. At a charge of +4, one O atom nearby moves 2.5 Å, into the empty site, and then has 1 O at 1.32 Å, while 2 other O atoms move 1.4 to 1.9 Å, and 6 atoms have between them formed 3 O–O bonds of 1.26 to 1.32 Å.", "At a charge of +4, DD-RSH-CAM leaves a force of 2.5 eV/Å, net of any in the perfect cell, on an atom, so that state might gain up to some tenths of an eV by relaxing. With self-interaction taken out, the study in r²SCAN traps a hole 3.68 eV from the valence-band top, at a charge of −5. Methods can differ by half an eV or more on such a carrier, even on one structure.", "At a charge of +4, +3, −3 and −4 at least one starting structure didn't settle, or rearranged the whole cell, and is left out. At a charge of −4 or above, the vacancy's holes can bond the anions around it in many ways. So further starting structures brought those anions together, or moved one towards the empty site. The most promising new structures, if any, were also relaxed in r²SCAN, and count where it finds them clearly lower. A still lower one isn't ruled out. At a charge of −6 the correction for the cell's size is 8.6 eV. It takes the charge as a point, and hasn't been tested here at so high a charge, so what rests on that state is less sure than usual.", "In the study in r²SCAN, the last hole at a charge of +4 is bound hardly more deeply, if at all, than one that traps itself in the perfect crystal, which gains 0.46 eV with its self-interaction avoided. So it may belong or pass to the host, and that charge may not be stable. In our tests on nine oxides of Zn, Cd or main-group metals, DD-RSH-CAM's gap was always wider than the measured one, by 0.7 eV on average. So this gap may be too wide, and levels may lie nearer one edge or both than is given."]}, "run_times": {"this_property": ["Our DFT code, r²SCAN DFPT permittivity and Born charges with their ground state (10 atoms, 4×4×4 k-mesh, further k-points of its own for the field's response): 15 s on 4 vCPUs (AMD EPYC).", "Our DFT code, RPA@r²SCAN dielectric matrix at one q-point with its ground state (10 atoms, 4 k-points, 1,117 empty bands, 150 eV screening cutoff): 18 s on 16 vCPUs (Intel Xeon).", "Our DFT code, DD-RSH-CAM single point (10 atoms, 48 k-points): 16 s on 16 vCPUs (AMD EPYC).", "Our DFT code, DD-RSH-CAM's screened stand-in single point with band energies (10 atoms, 48 k-points, bands at 2 k-points): 37 s on 16 vCPUs (AMD EPYC).", "Our DFT code, r²SCAN single point (10 atoms, 4×4×4 k-mesh): 4 s on 4 vCPUs (Intel Xeon 6975P-C).", "Our DFT code, HSE06 single point with band energies (10 atoms, 48 k-points, bands at 2 k-points): 35 s on 16 vCPUs (AMD EPYC).", "Our DFT code, r²SCAN single point with band energies (10 atoms, 162 k-points, bands at 4 k-points): 7 s on 4 vCPUs (AMD EPYC).", "Our DFT code, r²SCAN DFPT Γ-point phonons, permittivity and Born charges with their ground state (10 atoms, 4×4×4 k-mesh, further k-points of its own for the field's response): 88 s on 4 vCPUs (Intel Xeon Platinum 8488C).", "pydefect, finite-size charge corrections, 121 runs: 2 to 4 s each on 4 vCPUs, summing to 4.6 min.", "Its runs, timed or not, include those on the perfect crystal, and the semilocal search for the defect's structures."]}}